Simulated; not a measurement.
{"material": "amorphous Si₃₉Bi₃₃Pb₂₈ oxide", "nominal_atomic_percent": {"Bi": 12.92, "O": 60.86, "Pb": 10.96, "Si": 15.26}, "how_its_cells_were_made": "The learned potential PET-MAD-S 1.6 cooled 6 melts of about 98 atoms (starting temperature 3800 to 4300 K) at 83 to 95 K/ps, with its pressure corrected to DFT's, to 45% of their starting temperature, and then to 300 K in a few ps. VASP, in r²SCAN+rVV10 without spin, then relaxed each glass's atoms and volume at 0 K. Springs kept the hot anions from pairing. So fast a quench leaves more disorder than a real glass has, and the composition may really crystallise or unmix.", "cell": "Number 1 of 6. One cell's values scatter about the glass's.", "atoms_in_the_cell": {"Bi": 12, "O": 59, "Pb": 11, "Si": 15}, "structure": {"method": "A learned potential's quench, last relaxed in r²SCAN+rVV10 by our DFT code.", "cubic_cell_side_angstrom": 11.644, "positions_angstrom": {"Bi": [[6.1, 1.33, 5.32], [0.68, 4.59, 9.35], [6.5, 8.55, 1.75], [8.26, 9.72, 9.15], [4.22, 8.52, 9.8], [2.36, 8.04, 6.62], [2.56, 2.55, 7.38], [7.4, 4.29, 7.45], [2.89, 11.26, 5.09], [10.45, 7.58, 6.77], [3.26, 2.89, 11.56], [9.65, 6.73, 3.47]], "O": [[2.38, 9.99, 8.95], [3.05, 4.37, 9.57], [10.14, 4.69, 10.26], [1.17, 10.01, 6.19], [8.02, 7.93, 3.13], [7.71, 9.72, 0.33], [4.78, 8.89, 7.43], [10.0, 7.39, 10.32], [8.06, 0.76, 4.97], [6.68, 4.99, 5.5], [9.02, 6.89, 5.51], [1.86, 1.39, 5.74], [5.91, 0.56, 3.13], [4.39, 11.6, 1.03], [8.94, 10.69, 2.53], [7.82, 5.85, 10.03], [4.92, 7.36, 3.36], [7.11, 2.17, 7.41], [9.17, 0.14, 9.22], [8.43, 4.97, 3.3], [9.71, 11.43, 0.14], [3.68, 9.69, 2.61], [10.75, 1.81, 10.66], [10.9, 9.01, 4.62], [0.89, 3.68, 11.25], [10.16, 8.95, 0.82], [10.57, 3.12, 1.38], [2.18, 10.19, 0.46], [1.35, 6.58, 5.37], [3.21, 4.71, 1.03], [0.99, 1.44, 0.89], [4.71, 2.47, 1.64], [2.87, 4.76, 3.94], [0.43, 7.29, 0.48], [3.27, 0.99, 3.27], [5.2, 3.28, 10.43], [9.63, 6.33, 1.06], [8.83, 3.62, 5.66], [2.74, 0.87, 9.58], [4.51, 8.92, 0.31], [6.79, 10.68, 7.99], [5.27, 4.39, 7.98], [8.09, 1.82, 10.98], [3.79, 6.31, 6.02], [10.49, 11.42, 5.45], [4.22, 11.49, 7.54], [4.69, 10.59, 9.9], [6.86, 2.98, 3.9], [0.99, 11.09, 3.89], [6.64, 6.79, 0.57], [5.17, 5.89, 10.19], [6.4, 8.1, 9.83], [2.35, 7.47, 2.58], [0.71, 2.79, 8.37], [9.6, 6.07, 8.08], [5.72, 10.7, 5.6], [3.22, 8.76, 4.85], [9.17, 9.12, 7.36], [2.01, 4.35, 6.47]], "Pb": [[5.86, 7.22, 5.53], [0.78, 9.13, 2.03], [8.55, 9.97, 4.86], [1.07, 1.77, 3.36], [8.11, 1.27, 2.63], [4.81, 4.72, 2.62], [9.54, 1.51, 6.68], [8.72, 4.23, 0.7], [6.35, 1.34, 9.56], [0.95, 11.32, 10.5], [1.34, 5.48, 1.99]], "Si": [[11.56, 2.51, 0.27], [3.69, 10.13, 1.01], [3.54, 8.21, 3.35], [2.54, 5.42, 5.39], [7.78, 4.16, 4.55], [3.46, 11.19, 9.0], [4.68, 4.5, 9.47], [0.01, 10.38, 5.08], [9.42, 6.0, 9.66], [6.54, 6.69, 10.62], [9.09, 10.2, 1.01], [4.59, 1.0, 2.29], [10.48, 7.42, 0.25], [5.44, 10.35, 7.14], [9.38, 0.92, 10.63]]}}, "density": {"method": "The volume that VASP's r²SCAN+rVV10 gave after the learned potential's quench.", "known_error": "It was 4% from the measured density (root mean square) in 45 oxide glasses and dense films.", "g_per_cm3": 6.47}, "thermal_conductivity": {"method": "Calculated by the harmonic theory of Allen and Feldman, in r²SCAN+rVV10 without spin, by our plane-wave PAW DFT code. That relaxed the cell's atoms again at its volume, to 0.003 eV/Å, and found its force constants by perturbation theory, at 500 eV and Γ. They were interpolated to 4×4×4 wavevectors, with the long-ranged forces of the Born charges. A mode's diffusivity sums its couplings to the others by the heat flux, and we gave that sum's delta function a Gaussian's standard deviation of 1 meV, which is four spacings of the lower half of the modes. The modes have Bose–Einstein statistics, and the structure is frozen at every temperature. Anharmonicity, the long free paths of sound waves, any electrons' heat and a film's interfaces are left out.", "known_error": "It usually reads low, and it failed its check on films. For about 55 bulk oxide glasses at room temperature, it gave a median 0.8 of the measured value, and 0.65 to 1.1 for eight in ten. About a quarter of those were measured as diffusivities, which we multiplied by our own heat capacities. For 19 oxide and nitride films the median was 0.8 too, but that range was 0.5 to 1.6, and it predicted the changes between one laboratory's films no better than assuming none. In–Zn and In–Ga–Zn oxides read 0.45 to 0.75, and no oxide of Hf or Zr could be checked. Other temperatures are nearly unchecked, and the cold values can be much lower still, as Si₃N₄'s was at 100 K.", "at_300_k_w_per_m_k": 0.413, "along_x_y_and_z_at_300_k_w_per_m_k": [0.372, 0.439, 0.429], "by_temperature_w_per_m_k": {"100 K": 0.248, "150 K": 0.313, "200 K": 0.358, "250 K": 0.39, "300 K": 0.413, "400 K": 0.445, "500 K": 0.464, "600 K": 0.476}}, "dielectric_response": {"method": "Perturbation theory in r²SCAN+rVV10 by our DFT code, on a shifted 2×2×2 mesh, with the ions' part from the harmonic modes at Γ. One soft mode can dominate that part in a cell.", "known_error": "These weren't themselves checked against measurements. In 356 oxide cells both constants were a median 2% above those of a method in VASP, whose static constant erred by about 25% against measured oxides. That one was 1.6 to 1.8 times too high for five of nine films with much La or Zr, and only 0.4 to 0.6 of the four highest measured constants, those of Nb₂O₅, SrTa₂O₆, LaLuO₃ and a bismuth borate.", "electronic_dielectric_constant": 3.86, "static_dielectric_constant": 17.7, "mean_born_charges_e": {"Bi": 3.77, "O": -2.16, "Pb": 2.99, "Si": 3.31}}, "run_times": ["r²SCAN+rVV10 relaxation, perturbation theory with a field and Allen–Feldman sums in our DFT code (97 atoms): 452 s on 16 vCPUs (AMD EPYC)."]}